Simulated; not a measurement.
{"formula": "YNiPd2Ga4", "space_group": "R-3m", "property": "Bader charges", "method": {"name": "r²SCAN, with Bader's analysis of the density", "program": "our DFT code", "known_error": "In our tests on over 100 crystals, our DFT code's and VASP's mean charges of an element differed by 0.01 e in the median, and by about 0.3 e at most, in perchlorates, where our DFT code's match a calculation with all the electrons."}, "notes": ["Sites are numbered by element in the order of the structure's list, and are given only where an element's atoms differ by 0.05 e or more.", "A Bader charge is not an oxidation state: in a salt it's usually smaller, and in an alloy it also counts how the atoms share the space.", "Our own script averages the atoms' charges, and gives any maximum of the density on a bond between two like atoms of a non-metal or metalloid to those atoms.", "Electrons between the atoms, as in an electride, count as an atom's unless the density has a maximum there."], "values": {"mean_charges_e": {"Y": 1.7, "Ni": -0.31, "Pd": -0.89, "Ga": 0.1}, "charges_of_unlike_sites_e": {"Ga1": 0.38, "Ga2": -0.18}, "mean_basin_volumes_Å3": {"Y": 16.5, "Ni": 12.6, "Pd": 19.8, "Ga": 15.5}}, "structure": {"cell": {"a": 4.193, "c": 25.771}, "sites": [["Y", "3a", 0, 0, 0], ["Ni", "3b", 0, 0, 0.5], ["Pd", "6c", 0, 0, 0.239], ["Ga", "6c", 0, 0, 0.1359], ["Ga", "6c", 0, 0, 0.4022]], "relaxed_in": "r²SCAN", "starting_structure": "a calculated one from the Alexandria database"}, "ground_state": {"method": "r²SCAN", "program": "our DFT code", "energy_above_hull_meV_per_atom": 90, "magnetic_order": "none"}, "run_times": {"this_property": ["Our DFT code, r²SCAN single point with Bader charges (8 atoms, 722 k-points): 40 s on 4 vCPUs (Intel Xeon)."]}}